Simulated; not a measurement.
{"formula": "Rh3SnB", "space_group": "R-3m", "property": "electric field gradients and quadrupole couplings", "method": {"name": "r²SCAN", "program": "dft", "known_error": "In our tests on 74 crystals, 83 quadrupole couplings of various elements lay typically 10% from the measured ones, and within 25% four times in five, though small ones can be far off."}, "notes": ["The gradients are for atoms at rest. Vzz is the tensor's principal value of largest size. A coupling is the size of eQVzz/h, for the isotope's tabulated quadrupole moment Q (Stone, IAEA, INDC(NDS)-0833, 2021).", "Spin–orbit coupling is left out, which can move the gradients at and beside Sn. In our tests it moved some heavy elements' by next to nothing, and Bi's in Bi₂Se₃ by over half."], "caution": "Some of these results are doubtful; see the notes after them.", "structure": {"cell": {"a": 5.545, "c": 16.039}, "sites": [["Rh", "18h", 0.1634, 0.8366, 0.4212], ["Sn", "6c", 0, 0, 0.1075], ["B", "6c", 0, 0, 0.3304]], "relaxed_in": "r²SCAN", "starting_structure": "a calculated one from the Alexandria database"}, "values": {"sites": {"Rh": {"Vzz_1e21_V_per_m2": -6.44, "asymmetry": 0.22}, "Sn": {"Vzz_1e21_V_per_m2": 11.5, "asymmetry": 0.0}, "B": {"Vzz_1e21_V_per_m2": -0.57, "asymmetry": 0.0, "Vzz_axis": "along c", "isotope": "11B", "quadrupole_coupling_size_MHz": 0.564, "highest_NQR_line_MHz": 0.282}}}, "ground_state": {"method": "r²SCAN", "program": "dft", "energy_above_hull_meV_per_atom": 40, "magnetic_order": "none"}, "notes_on_the_results": {"notes": ["By Löwdin's projections, B's p orbital along the axis of Vzz holds 0.88 electrons, and the two across it 0.76 each on average. These counts move charge from anions to cations, so they compare only between sites with like neighbours, and to about 0.03 electron. In our tests an imbalance of under 0.2 electron followed the gradient poorly.", "At Rh and Sn, a coarser mesh of k-points may change the gradient by up to a quarter, or by 0.04 × 10²¹ V/m² where it is small.", "The remaining notes are on the crystal's structure and ground state.", "The crystal lies 40 meV per atom above another structure of this formula, one from OQMD in space group P4/mbm."]}, "run_times": {"this_property": ["r²SCAN single point with electric field gradients, 2 runs (10 atoms): 5 s (1,600 k-points) and 14 s (2,700 k-points) on 16 vCPUs.", "r²SCAN single point (10 atoms, 675 k-points): 32 s on 4 vCPUs (Intel Xeon).", "Together these used 7.2 vCPU-minutes."]}}